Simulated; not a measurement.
{"step": "chd* → cyclo[CH2CHCHCHCHCH]* + H*", "abbreviations": {"chd": "1,3-cyclohexadiene, C6H8"}, "face": "Ti₅Si₃(0001)", "about": "Part of a network of reactions for the thermal atomic layer deposition of Ti5Si3 on itself. The slab was cut from the crystal at rev-vdW-DF2's lattice (a = 7.444, c = 5.105 Å), and is 7.7 Å thick, with its lowest 53% of atoms held and Si and Ti outermost. In rev-vdW-DF2 it had the lowest surface energy of 13 endings of 3 low-index faces that aren't polar, each in its smallest cell, at chemical potentials midway between those of the film's equilibria with its two neighbouring solids. It's a magnet in rev-vdW-DF2, with up to 0.3 μB on an atom, and the learned potentials that proposed its structures take no spin. In rev-vdW-DF2's tests of this slab with Cl, CO and an adatom, a finer k-mesh than the energies' moved an energy of adsorption by up to 0.005 eV (0.2%), and more held layers by 0.08 eV (3.8%), where the percentages are of those energies' mean size. The moments lie in the slab's held underside, and the calculated crystal has none. They vary by a few μB a cell with the method and the k-mesh, at little cost in energy. r²SCAN+rVV10 would make the clean slab a stronger magnet, and 10 meV an atom lower than without spin, but that state isn't used.", "method": "Plane-wave PAW DFT in our DFT code. rev-vdW-DF2 made the structures and vibrations, from starts that learned potentials proposed, and r²SCAN+rVV10, optB88-vdW and RPBE are single points on those structures. optB88-vdW is close kin to rev-vdW-DF2, so their agreement shows little, and RPBE has no dispersion, so it binds large fragments too weakly. A star marks what is adsorbed. Each fragment is alone in its cell on a clean face, where a film that grows is crowded and rough. Energies are electronic, with no zero-point energy unless they say so. The slab is Ti54Si36, with its lowest 48 atoms held, in a cell of 1.44 nm² by 25 Å, with a dipole correction. Its k-mesh is 2×2 shifted for structures and 3×3 shifted for energies, which are extrapolated from a Gaussian smearing of 0.2 eV. Each energy had a search for lower electronic states. rev-vdW-DF2's also tested for a magnet, and the other methods have spin only where it found one. Wavenumbers are with the slab held still, so by the reduced mass the stretch of a bond to one of its atoms is too low, by up to about half where that atom is much the lighter. Reactants and products are each at their lowest found, and apart, from runs that aren't among those timed here. Free molecules and solids were relaxed in rev-vdW-DF2 too, in cells and meshes of their own, and each method has one cutoff for them and the slab. Atoms count as bonded within 1.22 times the sum of their covalent radii plus 0.1 Å, and hollows of different stacking aren't told apart.", "search": "The learned potential PET-MAD began 18 scans and 40 guesses with the bonds half made, and refined the lowest, which it also tried at 24 other places. Another learned potential climbed from 32 copies of the lowest tops. DFT tried 3 of the lowest paths, and a lower one may exist. Moves between sites and conformers are taken to be faster than the step. One calculator jumped between all these structures, which is the likely cause of any warning on its trajectory's energy.", "known_errors": ["Against 15 barriers of small molecules on Ru, Rh, Ir and NiAl, derived from measurements (three are those of functionals that match molecular beams, one of them RPBE), the mean absolute error was 0.41 eV (46% of the mean size) in rev-vdW-DF2, 0.50 (55%) in r²SCAN+rVV10, 0.35 (39%) in optB88-vdW and 0.16 (18%) in RPBE. On average rev-vdW-DF2 put the 7 from the gas 0.56 eV (77%) too low, the 5 splittings on the surface 0.29 eV (31%) too low and the 3 recombinations 0.28 eV (22%) too high. In rev-vdW-DF2, 29 differences between them of over 0.2 eV (0.87 on average) were 58% off, and 86% had the right sign. So rev-vdW-DF2 missed our pass mark (0.2 eV and 25%, with differences under 50% off and 85% right in sign). RPBE met it. Trends between faces are barely tested. No measured case had a halogen, a precursor or a large ligand, or was on Mo or a silicide.", "A random 162 steps were searched again on PET-MAD alone, about three times as hard and from another seed. In rev-vdW-DF2 its top was over 0.1 eV lower (about 14% of a typical barrier) in 24, and that much higher in 11. Only 10 of the lower ones were converged saddles that lead to the products, and those were at most 0.5 eV lower.", "As a test of the program alone, VASP made r²SCAN+rVV10 single points on the same structures for 1099 steps of smaller fragments without spin. Its barriers differed from our DFT code's by a mean 0.004 eV (0.6% of their mean size), and by at most 0.03."], "outcome": "The top is a saddle that was converged on DFT's forces, with a negative curvature along its mode. DFT relaxations from its two sides gave the structures before and after it. Those could stop at 0.05 eV/Å, so either may be a shelf and no true minimum.", "top_above_the_reactants_eV": {"rev-vdW-DF2": 0.77, "r²SCAN+rVV10": 0.79, "optB88-vdW": 0.79, "RPBE": 0.78, "range": "0.02 eV, 3% of their mean size (0.02 eV without RPBE)"}, "top_above_the_free_molecule_eV": {"rev-vdW-DF2": -1.8, "r²SCAN+rVV10": -1.89, "optB88-vdW": -1.64, "RPBE": -0.14, "range": "1.75 eV, 128% of their mean size (0.25 eV without RPBE)", "signs": "agree"}, "reaction_energy_eV": {"rev-vdW-DF2": -0.99, "r²SCAN+rVV10": -1.07, "optB88-vdW": -0.93, "RPBE": -0.81, "range": "0.26 eV, 27% of their mean size (0.14 eV without RPBE)", "signs": "agree"}, "rates": {"about": "By transition-state theory, at kT/h over the highest in free energy of the top and the two sides, with no tunnelling, diffusion or count of equivalent paths. Where two fragments meet, a constant is per site, and is to be multiplied by both coverages. The adsorbate's atoms vibrate harmonically on a rigid slab, with imaginary modes and those under 50 cm⁻¹ raised to that, which understates the entropy of what is loosely bound.", "°C": [200, 300, 400], "forward": {"rev-vdW-DF2_zero_point_change_to_the_top_eV": -0.19, "rev-vdW-DF2_prefactor_over_the_top_at_300_°C_per_s": "2.5e+13", "log10_rate_constant_per_s": {"rev-vdW-DF2": [7.1, 8.3, 9.2], "r²SCAN+rVV10": [6.9, 8.1, 9.0], "optB88-vdW": [6.9, 8.1, 9.0], "RPBE": [7.0, 8.2, 9.1], "range": [0.2, 0.2, 0.2], "range_without_RPBE": [0.2, 0.2, 0.2]}}, "backward": {"rev-vdW-DF2_zero_point_change_to_the_top_eV": -0.04, "rev-vdW-DF2_prefactor_over_the_top_at_300_°C_per_s": "2.6e+13", "log10_rate_constant_per_s": {"rev-vdW-DF2": [-4.9, -1.7, 0.6], "r²SCAN+rVV10": [-6.0, -2.5, -0.1], "optB88-vdW": [-4.6, -1.3, 0.9], "RPBE": [-3.2, -0.2, 1.9], "range": [2.8, 2.3, 2.0], "range_without_RPBE": [1.4, 1.2, 1.0]}}, "from_the_gas": {"about": "Of an ideal gas that is trapped at every collision, and then either leaves or takes this step, on 15 sites a nm².", "collisions_per_site_and_s_at_10_Pa": [9000.0, 8200.0, 7600.0], "log10_chance_per_collision": {"rev-vdW-DF2": [0.0, 0.0, 0.0], "r²SCAN+rVV10": [0.0, 0.0, 0.0], "optB88-vdW": [0.0, 0.0, 0.0], "RPBE": [-2.3, -2.7, -2.9], "range": [2.3, 2.7, 2.9], "range_without_RPBE": [0.0, 0.0, 0.0]}}}, "in_rev-vdW-DF2": {"apart": {"chd*": "C to 1 Ti (×3); C to 1 Si and 1 Ti; H to 1 Ti (×2); C to 3 Ti", "cyclo[CH2CHCHCHCHCH]*": "C to 1 Ti (×3); C to 2 Ti (×2); H to 1 Ti", "H*": "H to 3 Ti"}, "along_the_path": {"before": {"eV_against_the_top_on_the_structures_mesh": -0.38, "parting_C10–H12_Å": 1.17, "bonded": "C to 3 Ti; H to 1 Ti (×2); C to 1 Ti (×3)"}, "top": {"eV_against_the_top_on_the_structures_mesh": 0.0, "parting_C10–H12_Å": 1.67, "bonded": "C to 3 Ti; H to 1 Ti (×2); C to 1 Ti (×3)"}, "after": {"eV_against_the_top_on_the_structures_mesh": -0.22, "parting_C10–H12_Å": 2.41, "bonded": "C to 2 Ti; C to 1 Ti (×3); H to 1 Si and 2 Ti"}}, "at_the_top": {"bonds_to_the_slab_Å": {"C1–Ti(s)": [2.45, 2.59, 2.6], "H2–Ti(s)": [2.14], "C3–Ti(s)": [2.31], "C10–Ti(s)": [2.47], "H12–Ti(s)": [1.83], "C13–Ti(s)": [2.24]}, "own_bonds_Å": {"C1–C3": 1.47, "C3–C5": 1.37, "C5–C7": 1.5, "C7–C10": 1.52, "C1–C13": 1.47, "C10–C13": 1.41}, "bader_charge_e": -1.0, "bader_charges_e": {"C1": -0.36, "C3": -0.18, "C5": -0.1, "C7": 0.05, "C10": -0.1, "C13": -0.2}, "work_function_eV": {"clean": 4.54, "with_it": 4.05}, "d_band_centre_of_the_bonded_atoms_when_clean_eV": 0.95, "moment_of_the_cell_μB": {"clean": 2.07, "with_it": 0.05}, "largest_move_of_a_slab_atom_Å": 0.26, "wavenumbers_cm-1": "844i 101 113 131 173 252 269 359 480 513 534 553 600 668 702 818 849 863 886 929 938 988 1014 1082 1106 1135 1151 1240 1290 1320 1359 1395 1415 1485 1522 2759 2857 2888 3038 3049 3073 3093", "structure_Å": "C1 0.00 0.00 1.68; H2 0.99 0.49 1.88; C3 -0.02 -1.39 2.16; H4 0.92 -1.93 2.27; C5 -1.22 -2.01 2.43; H6 -1.23 -3.06 2.71; C7 -2.46 -1.22 2.74; H8 -3.37 -1.72 2.36; H9 -2.58 -1.22 3.85; C10 -2.40 0.23 2.29; H11 -3.19 0.87 2.68; H12 -3.15 -0.07 0.84; C13 -1.14 0.84 2.11; H14 -0.97 1.88 2.37; Ti(s) -0.23 -1.88 -0.08; Ti(s) -1.79 0.77 -0.04; Ti(s) 1.34 0.78 -0.21"}}, "notes": ["No barrier was sought between the gas and its adsorbed state."], "doubts": ["Some of these results are doubtful; see the notes after them."], "notes_on_the_results": {"doubts": ["chd* has no spin in r²SCAN+rVV10, which would make the slab a stronger magnet. Its energy includes rev-vdW-DF2's change with spin less the clean slab's, of -0.02 eV.", "chd* had the program's warning on its electronic state: unconfirmed state.", "cyclo[CH2CHCHCHCHCH]* has no spin in r²SCAN+rVV10, which would make the slab a stronger magnet. Its energy includes rev-vdW-DF2's change with spin less the clean slab's, of -0.01 eV.", "cyclo[CH2CHCHCHCHCH]* had the program's warning on its electronic state: unconfirmed state.", "H* has no spin in r²SCAN+rVV10, which would make the slab a stronger magnet. Its energy includes rev-vdW-DF2's change with spin less the clean slab's, of -0.03 eV.", "H* had the program's warning on its electronic state: changed order, unconfirmed state.", "The top has no spin in r²SCAN+rVV10, which would make the slab a stronger magnet. Its energy includes rev-vdW-DF2's change with spin less the clean slab's, of -0.02 eV.", "The top had the program's warning on its electronic state: unconfirmed state."]}, "run_times": ["a search for a fragment's poses with the learned potential PET-MAD (104 atoms): 834 s on 16 vCPUs (AMD EPYC).", "a search for a step's saddles with the learned potential PET-MAD (104 atoms): 1,548 s on 16 vCPUs (Intel Xeon).", "rev-vdW-DF2 search for a saddle and its ends in our DFT code, with the learned potential PET-MAD choosing the steps (104 atoms): 1,966 s on 16 vCPUs (AMD EPYC).", "rev-vdW-DF2 relaxation of a slab in our DFT code (90 atoms): 360 s on 16 vCPUs (AMD EPYC).", "rev-vdW-DF2 single point on a slab in our DFT code, with a search for lower electronic states, 4 runs (90 to 104 atoms): 38 to 9,352 s each on 16 vCPUs (AMD EPYC, Intel Xeon).", "r²SCAN+rVV10 single point on a slab in our DFT code, with a search for lower electronic states, 2 runs (90 to 104 atoms): 334 to 415 s each on 16 vCPUs (Intel Xeon).", "optB88-vdW single point on a slab in our DFT code, with a search for lower electronic states (90 atoms): 889 s on 16 vCPUs (AMD EPYC).", "RPBE single point on a slab in our DFT code, with a search for lower electronic states (90 atoms): 1,175 s on 16 vCPUs (AMD EPYC).", "searches for saddles and their ends with a learned potential, and not DFT (104 atoms): 17 s on one shared H100.", "rev-vdW-DF2 single point on a slab in our DFT code, with a search for lower electronic states (104 atoms): 1,232 s on 32 vCPUs (AMD EPYC).", "optB88-vdW single point on a slab in our DFT code, with a search for lower electronic states (104 atoms): 454 s on 32 vCPUs (AMD EPYC).", "RPBE single point on a slab in our DFT code, with a search for lower electronic states (104 atoms): 484 s on 32 vCPUs (AMD EPYC).", "rev-vdW-DF2 force constants of an adsorbate by finite differences in our DFT code, 3 runs (104 atoms): 926 to 1,734 s each on 16 vCPUs (AMD EPYC)."]}